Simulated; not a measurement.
{"formula": "TiNb2Sn", "space_group": "P4/mmm", "property": "Bader charges", "method": {"name": "r²SCAN, with Bader's analysis of the density", "program": "our DFT code", "known_error": "In our tests on over 100 crystals, our DFT code's and VASP's mean charges of an element differed by 0.01 e in the median, and by about 0.3 e at most, in perchlorates, where our DFT code's match a calculation with all the electrons."}, "notes": ["A Bader charge is not an oxidation state: in a salt it's usually smaller, and in an alloy it also counts how the atoms share the space.", "Our own script averages the atoms' charges, and gives any maximum of the density on a bond between two like atoms of a non-metal or metalloid to those atoms.", "Electrons between the atoms, as in an electride, count as an atom's unless the density has a maximum there.", "The values leave out spin–orbit coupling."], "values": {"mean_charges_e": {"Ti": 1.01, "Nb": 0.09, "Sn": -1.18}, "mean_basin_volumes_Å3": {"Ti": 11.9, "Nb": 18.6, "Sn": 24.1}}, "structure": {"cell": {"a": 4.009, "c": 4.559}, "sites": [["Ti", "1a", 0, 0, 0], ["Nb", "2e", 0, 0.5, 0.5], ["Sn", "1c", 0.5, 0.5, 0]], "relaxed_in": "r²SCAN", "starting_structure": "a calculated one from the Alexandria database"}, "ground_state": {"method": "r²SCAN", "program": "our DFT code", "energy_above_hull_meV_per_atom": 48, "magnetic_order": "none"}, "notes_on_the_results": {"notes": ["The remaining notes are on the crystal's structure and ground state.", "Another structure of this formula, one from OQMD in space group Ama2, lies 10 meV per atom below the crystal."]}, "run_times": {"this_property": ["Our DFT code, r²SCAN single point with Bader charges (4 atoms, 2,880 k-points): 46 s on 4 vCPUs (Intel Xeon)."]}}